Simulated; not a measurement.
{"material": "amorphous Si₁₄Ge₅Se₈₁", "nominal_atomic_percent": {"Ge": 5.0, "Se": 81.0, "Si": 14.0}, "how_its_cells_were_made": "A learned potential (a NEP) cooled 6 melts of about 100 atoms (starting temperature 1200 K) at 0.7 K/ps, under 0.3 GPa, and another, PET-MAD, annealed them. VASP, in r²SCAN+rVV10 without spin, then relaxed each glass's atoms and volume at 0 K. The melts were cooled under a load, which was chosen to bring six trial glasses near their measured densities. So fast a quench leaves more disorder than a real glass has, and the composition may really crystallise or unmix.", "cell": "Number 1 of 6. One cell's values scatter about the glass's.", "atoms_in_the_cell": {"Ge": 5, "Se": 81, "Si": 14}, "structure": {"method": "A learned potential's quench, last relaxed in r²SCAN+rVV10 by our DFT code.", "cubic_cell_side_angstrom": 14.522, "positions_angstrom": {"Ge": [[3.43, 6.92, 4.74], [10.64, 9.84, 3.36], [2.56, 9.33, 2.26], [0.32, 6.74, 13.34], [2.17, 6.97, 8.22]], "Se": [[2.67, 0.21, 10.63], [12.17, 13.08, 12.35], [0.12, 6.68, 7.03], [4.18, 7.23, 6.98], [10.95, 3.56, 6.62], [13.22, 13.31, 6.81], [12.97, 2.44, 1.16], [0.46, 0.81, 11.07], [13.26, 7.64, 11.77], [13.45, 4.75, 4.2], [4.44, 3.09, 7.02], [6.45, 11.61, 5.98], [9.32, 0.33, 5.33], [2.43, 14.15, 8.28], [14.12, 12.09, 8.61], [8.4, 5.22, 0.79], [11.86, 5.8, 1.19], [7.14, 6.85, 14.23], [5.32, 7.48, 3.41], [10.92, 3.97, 12.66], [4.43, 3.43, 4.65], [12.79, 4.73, 9.71], [7.4, 5.27, 7.42], [2.55, 4.73, 4.32], [1.98, 4.93, 9.47], [9.81, 7.45, 7.68], [12.43, 10.56, 9.4], [0.73, 11.55, 11.63], [9.18, 0.43, 12.15], [8.95, 3.43, 13.9], [4.09, 7.74, 1.41], [5.95, 12.67, 13.6], [14.4, 12.25, 3.25], [10.1, 10.85, 1.21], [9.63, 6.37, 4.38], [13.11, 9.8, 5.92], [2.81, 13.71, 14.03], [3.59, 4.98, 13.71], [0.48, 13.88, 0.05], [12.88, 1.08, 4.48], [9.57, 9.59, 6.88], [2.65, 6.94, 12.75], [3.56, 10.23, 12.46], [1.76, 8.99, 9.46], [5.68, 10.32, 13.36], [11.91, 0.99, 9.39], [4.5, 0.25, 2.52], [8.37, 14.22, 8.82], [5.77, 13.46, 11.39], [14.5, 4.4, 13.13], [7.46, 5.64, 5.08], [5.98, 7.04, 10.76], [3.74, 10.1, 10.0], [4.69, 14.27, 7.77], [7.22, 9.47, 6.21], [10.72, 14.42, 1.8], [1.98, 11.67, 5.98], [12.75, 8.82, 3.83], [14.33, 7.67, 0.96], [7.42, 0.42, 3.93], [9.95, 7.28, 10.09], [8.8, 8.18, 13.16], [2.7, 0.16, 4.02], [3.65, 11.43, 2.52], [6.74, 3.01, 7.36], [5.61, 12.12, 8.2], [7.38, 12.86, 2.74], [9.33, 3.33, 9.71], [8.97, 11.41, 11.41], [1.62, 8.36, 4.22], [10.02, 3.29, 3.31], [9.02, 8.16, 2.99], [6.6, 4.82, 11.6], [3.73, 1.1, 0.46], [0.93, 9.72, 0.6], [12.3, 9.46, 12.93], [3.31, 3.19, 12.29], [5.2, 3.32, 10.65], [0.15, 2.75, 7.11], [7.5, 10.09, 10.07], [10.45, 11.84, 4.63]], "Si": [[13.01, 11.12, 11.53], [9.65, 12.58, 2.61], [8.02, 8.05, 10.99], [12.54, 4.16, 14.25], [14.27, 11.76, 5.47], [2.1, 12.46, 3.84], [9.71, 1.1, 10.02], [0.06, 4.75, 8.27], [11.42, 3.15, 8.81], [8.01, 13.42, 10.93], [10.71, 1.15, 3.7], [14.42, 13.54, 12.41], [12.07, 3.99, 2.56], [12.94, 3.06, 5.65]]}}, "density": {"method": "The volume that VASP's r²SCAN+rVV10 gave after the learned potential's quench.", "known_error": "It was about 4% under the measured density in 32 chalcogenide glasses and films.", "g_per_cm3": 3.88}, "thermal_conductivity": {"method": "Calculated by the harmonic theory of Allen and Feldman, in r²SCAN+rVV10 without spin, by our plane-wave PAW DFT code. That relaxed the cell's atoms again at its volume, to 0.003 eV/Å, and found its force constants by perturbation theory, at 300 eV and Γ. They were interpolated to 4×4×4 wavevectors, with the long-ranged forces of the Born charges. A mode's diffusivity sums its couplings to the others by the heat flux, and we gave that sum's delta function a Gaussian's standard deviation of 0.4 meV, which is four spacings of the lower half of the modes. The modes have Bose–Einstein statistics, and the structure is frozen at every temperature. Anharmonicity, the long free paths of sound waves, any electrons' heat and a film's interfaces are left out.", "known_error": "It usually reads low, and it failed its check on changes. For about 35 chalcogenide glasses and films at room temperature, it gave a median of about 0.75 of the measured value, and 0.6 to 1.15 for eight in ten. Most bulk selenides read about 0.7, as did Ge₂Sb₂Te₅, the best-measured film, while one laboratory's films and two Te-rich glasses mostly read high. It followed the changes among bulk Ge–Ga–Se glasses, but among like tellurides it did worse than assuming none. Other temperatures are unchecked, and many such glasses soften or crystallise below 600 K.", "at_300_k_w_per_m_k": 0.129, "along_x_y_and_z_at_300_k_w_per_m_k": [0.115, 0.14, 0.133], "by_temperature_w_per_m_k": {"100 K": 0.117, "150 K": 0.123, "200 K": 0.127, "250 K": 0.128, "300 K": 0.129, "400 K": 0.131, "500 K": 0.131, "600 K": 0.132}}, "dielectric_response": {"method": "Perturbation theory in r²SCAN+rVV10 by our DFT code, on one shifted k-point, with the ions' part from the harmonic modes at Γ. One soft mode can dominate that part in a cell.", "known_error": "These weren't checked against measurements, and defect levels in a quenched cell's gap can inflate them. In 99 chalcogenide cells the electronic constant was a median 6% above that of a method in VASP, and the static one 9%.", "electronic_dielectric_constant": 5.9, "static_dielectric_constant": 7.17, "mean_born_charges_e": {"Ge": 2.3, "Se": -0.55, "Si": 2.37}}, "run_times": ["r²SCAN+rVV10 relaxation, perturbation theory with a field and Allen–Feldman sums in our DFT code (100 atoms): 1,009 s on 16 vCPUs (AMD EPYC)."]}